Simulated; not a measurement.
{"formula": "CsCu3S2", "space_group": "P-3m1", "property": "surface energy and band edges", "of": {"face": "(0 0 0 1)", "termination": "half a plane of Cs, with S at 1.73 Å beneath it as cut"}, "method": {"name": "r²SCAN+rVV10 on a slab, with HSE06 for the band edges that are marked so", "program": "dft", "known_error": "In our tests on ten faces, ionisation energies were on average 0.4 eV off in HSE06 and 0.8 in r²SCAN, and up to 1.1 and 1.7 too low (MgO), and seven faces' affinities 0.3 and 0.4 eV off on average, and up to 0.9 and 1.2; the surface energy is untested."}, "notes": ["The cut leaves half of one plane on each side, and a face that ends in a whole plane can have very different values.", "The cut breaks 12.4 Cs–S (3.50 Å) bonds per nm², for the two new faces together.", "The slab is bare and stoichiometric. A learned potential (PET-OMat) chose its cut and starting positions, from which r²SCAN+rVV10 relaxed it, with its middle held. A reconstruction may have been missed.", "The remaining notes are on the crystal's structure and ground state.", "r²SCAN+rVV10 puts Cu's and Ag's filled d levels too high, so such a compound's gap is typically 0.6 to 1.1 eV too narrow, and can close."], "structure": {"cell": {"a": 5.278, "c": 6.517}, "sites": [["Cs", "1a", 0, 0, 0], ["Cu", "3f", 0.5, 0, 0.5], ["S", "2d", "1/3", "2/3", 0.2657]], "relaxed_in": "r²SCAN+rVV10", "starting_structure": "a calculated one from the Materials Project", "slab": {"atoms": 36, "thickness_A": 19.5, "surface_cell": {"a": 5.28, "b": 9.14, "gamma": 90.0}}}, "values": {"surface_energy_J_per_m2": 0.34, "ionisation_energy_eV": 2.75, "electron_affinity_eV": 1.1, "ionisation_energy_hse06_eV": 3.41, "electron_affinity_hse06_eV": 0.81, "gap_at_face_eV": 1.64, "tensile_surface_stress_averaged_over_directions_N_per_m": 0.0, "outer_atoms_move_out_from_slab_middle_A": {"Cs": -0.42}}, "ground_state": {"method": "r²SCAN+rVV10", "program": "dft", "energy_above_hull_meV_per_atom": 15, "magnetic_order": "none"}, "run_times": {"this_property": ["The learned potential PET-OMat, first guess at the structure, which DFT may not use (6 atoms): 11 s on 4 vCPUs (AMD EPYC).", "The learned potential PET-OMat, screening and relaxations of candidate slabs, 2 runs (at most 128 atoms): 2.4 min (1 face) and 3.0 min (12 faces) on 16 vCPUs.", "r²SCAN+rVV10 relaxation in a fixed cell, 4 runs (cell with vacuum): from 18 s (24 atoms, 8 k-points, 4 steps) to 4.4 min (72 atoms, 4 k-points, 15 steps) on 16 vCPUs (AMD EPYC), summing to 8.6 min.", "r²SCAN+rVV10 single point, 8 runs: from 12 s (36 atoms, 12 k-points, cell with vacuum) to 9.7 min (108 atoms, 24 k-points, cell with vacuum) on 16 vCPUs (AMD EPYC), summing to 17 min.", "r²SCAN+rVV10 single point, 3 runs: from 11 s (12 atoms, 48 k-points) to 26 s (12 atoms, 52 k-points) on 4 vCPUs (AMD EPYC), summing to 61 s.", "r²SCAN+rVV10 single point with band energies, 2 runs (cell with vacuum): 40 s (36 atoms, 12 k-points, bands at 18 k-points) and 6.2 min (108 atoms, 4 k-points, bands at 14 k-points) on 16 vCPUs (AMD EPYC).", "r²SCAN+rVV10 single point with band energies, 2 runs (6 atoms, bands at 1 k-point): 5 s (72 k-points) and 5 s (4×4×4 k-mesh) on 4 vCPUs (AMD EPYC).", "HSE06 single point (6 atoms, 72 k-points): 7 s on 16 vCPUs (Intel Xeon 6975P-C).", "HSE06 single point, 2 runs (cell with vacuum): 45 s (24 atoms, 6 k-points) and 3.4 min (72 atoms, 2 k-points) on 16 vCPUs (AMD EPYC).", "Together these used 11 vCPU-hours.", "These runs were for 2 cuts of its faces together."]}}